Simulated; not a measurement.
{"subject": "A step of wet etching: the Si–Ge bond of SiH(GeH₃)(OH)–GeH₃, attacked in water by HF₂⁻ with NH₄⁺, with 3 further water molecules", "context": "The cluster is a free molecule that stands for one site of SiGe, with no lattice to hold it. The etchant is met in buffered HF. Clusters and etchants are crossed systematically, so this needn't be a workable etch, and one step's rate isn't a film's etch rate.", "cluster_smiles": "O[SiH:1]([GeH3])[GeH3:2]", "etchant_smiles": "[F-:3].F.[NH4+]", "numbered_atoms": "1 is the centre, 2 leaves it, and 3 or an atom like it attacks. Protons on N, O, S and halogens are free to move, so the names are of the starting forms.", "total_charge": 0, "method": {"search": "A learned potential (OrbMol-v2), with a correction for the solvent that we fitted to DFT, searched at random for the complexes, intermediates and saddles, with protons passing directly or by way of the other molecules. It kept only paths on which the named etchant breaks the named bond, though a water may bind the centre too, and which leave the cluster's other bonds whole. So an attack by another of the molecules, on another bond or on a capping group may be faster. Most of that search ran on a quicker network that we taught to copy the potential, which then refined the lowest. All structures are closed shells, so no path by way of radicals, or of the solid's own electrons and holes, was searched.", "structures_and_vibrations": "B3LYP-D4 in PySCF, in a C-PCM continuum of water with SMD's radii (but at least 2 Å for metals), then converged the lowest candidates, followed each saddle downhill to both its ends by relaxations in short steps, and gave the vibrations, by differences of its forces. Its basis is def2-SVP on H to F, and def2-TZVP on heavier atoms without the main groups' f functions, with diffuse functions on N, chalcogens and halogens. Every structure, vibration and energy here is from DFT or beyond. ", "energies": "Final energies are single points by PySCF, in the def2-TZVPD basis with density fitting, in SMD's continuum of water at 25 °C, with SMD18's radii for Br and I and at least 2 Å for each metal. Elements past Kr have def2's scalar-relativistic core potentials, and there is no other relativity, no spin–orbit coupling and no counterpoise correction. The second continuum is C-PCM, with 1.2 times the van der Waals radii (1.32 Å for H, and at least 2.4 Å for metals) and no surface tensions. The values in a vacuum are on the same structures. There most ions with two or more negative charges don't bind their last electrons, which only the basis holds in. CCSD(T) is a composite estimate of its basis limit in a vacuum, with ωB97M-V's solvation energy added: Hartree–Fock in quadruple zeta, MP2's correlation extrapolated from triple and quadruple zeta (both by PySCF), and Psi4's DLPNO-CCSD(T) less its local MP2 in triple zeta, with its normal cut-offs, but for a tight one on pairs and looser ones on triples. The bases are jun-cc-pV(n+d)Z for H, B to F and Al to Cl, cc-pwCVnZ for the d block, and aug-cc-pwCVnZ less its highest diffuse shell for the heavier p block, with core potentials from Cu on. The d block's outer cores and the heavier p block's d shells are correlated, and other cores are frozen. On 14 small reactions of ours, the local approximation was 0.014 eV (0.6% of their mean size) from canonical CCSD(T) on average, and at most 0.04 eV (3%), and bound every complex a little too weakly.", "charges_and_bond_orders": "Charges, Wiberg's bond orders (both in intrinsic atomic orbitals) and frontier levels are ωB97M-V's in SMD. Atoms are numbered by their lines in that point's own structure, and angles are in degrees.", "free_energies": "A free energy adds to each method's energy the zero-point and thermal terms of a rigid rotor and harmonic oscillator, with Grimme's free-rotor entropy for soft modes, at 1 mol/L. Each state is the lowest arrangement that was found for it, with no symmetry number or entropy of conformers, so values are for one bond. Changes of conformer and of hydrogen bonds, the moves of protons away from an intermediate's centre or within the reactants' and products' complexes, and a metal's uptake of water are all taken to be fast.", "barriers_and_rates": "The barrier is the largest rise in free energy along the path, from the separate reactants, their complex, or any intermediate that is reached before that rise's top. B3LYP-D4, with estimated thermal terms, judges which minima off the path are so reached. But where such a minimum seemed deep enough to raise the barrier, and its way in lay within about 30 kJ/mol of that top, ωB97M-V at 25 °C settles it for all methods. Every method's barrier is along the path that is lowest by ωB97M-V, which needn't be its own lowest. Rates are Eyring's, with no tunnelling or recrossing. The continuum is that of pure water at 25 °C at every temperature, which is a rough stand-in for a hot or concentrated bath, and its own entropy is counted in the energy. Bringing molecules together costs a gas's entropy here, so a barrier from the separate reactants probably grows too fast with temperature, by roughly 15 kJ/mol in 100 K, and these rates give no reliable activation energy."}, "known_errors": "These calculations missed their check against measurements, in every method. On 31 measured rates of molecules in water, ωB97M-V's barriers are 13 kJ/mol (17%) off on average, which is over a hundredfold in rate. It orders 49 of 53 clearly different pairs of molecules' rates rightly, but its differences are about as far off as the measured ones are large. Against 19 etch rates of Si, Ge and their compounds, each taken as one site's barrier, it's 27 kJ/mol (30%) off, and orders only 16 of 21 clear pairs rightly, so it doesn't predict selectivities. Its 22 activation energies are 30 kJ/mol (51%) too low on average. No molecule tested an oxidation, fluoride's attack on Si, or any bond of Si or Ge but Si–O, and nothing tested HfO₂, ZrO₂, a low-k film or any III–V compound but AlN. For bonds of Ge, ωB97M-V rightly makes SiGe slower than Si in TMAH, but with a barrier 40 kJ/mol (46%) too high. That of Ge in H₂O₂ is 57 (83%) too high, which wrongly makes it slower than Si there, though it really etches far faster. In our own tests, three new searches in place of the one, with an earlier and less thorough way of following them up, moved 102 barriers by 4 kJ/mol (6%) on average, 13 of them by over 10, and by at most 26. Converging and vibrating the structures again in a triple-zeta basis on every atom moved 21 smaller cases' barriers by 1.2 kJ/mol (1.4%) on average, and by at most 4. The forces leave out the grid's response. Adding it, on a finer grid, moved 34 structures' free energies by 0.3 kJ/mol on average (0.4% of a typical barrier), and by at most 3.", "separate_reactants": {"about": "The zero of every level is the cluster alone at 1 mol/L, and the etchant together with its waters at 1 mol/L, each in the continuum. That leaves out the coming together of HF₂⁻ and NH₄⁺ from a dilute bath, whose free energy is +11 kJ/mol by ωB97M-V at 1 mol/L, from three waters round each.", "cluster": {"centre": "Si2", "centre's_charge": 0.78, "centre's_neighbours": [{"atoms": "Si2–Ge4", "group": "GeH₃, which leaves", "length_ang": 2.397, "bond_order": 0.95, "charge": 0.18}, {"atoms": "Si2–O1", "group": "OH", "length_ang": 1.675, "bond_order": 0.74, "charge": -0.91, "hydrogen_bonds_accepted": 0, "angle_from_the_leaving_atom": 111}, {"atoms": "Si2–Ge3", "group": "GeH₃", "length_ang": 2.397, "bond_order": 0.95, "charge": 0.18, "angle_from_the_leaving_atom": 110}, {"atoms": "Si2–H6", "group": "H", "length_ang": 1.485, "bond_order": 0.93, "charge": -0.14, "angle_from_the_leaving_atom": 110}], "highest_filled_eV": -9.087, "lowest_empty_eV": 0.9}, "etchant_with_its_waters": {"molecules": "HF₂⁻ + NH₄⁺ + 3 H₂O", "highest_filled_eV": -11.541}}, "mechanism": "associative: the centre takes a new group, and the bond breaks afterwards", "lowest_path_found": [{"point": "the reactants' complex", "molecules": "Ge₂SiH₈O + HF₂⁻ + NH₄⁺ + 3 H₂O", "free_energy_at_25_C_kJ_per_mol": {"ωB97M-V": 22.9, "PBE0-D3(BJ)": 15.4, "r²SCAN-D4": 18.0, "LC-ωPBE-D3(BJ)": 20.1, "ωB97M-V in C-PCM": 31.4}, "energy_without_thermal_terms_by_ωB97M-V_kJ_per_mol": -41.5, "centre": "Si2", "centre's_charge": 0.77, "centre's_neighbours": [{"atoms": "Si2–Ge4", "group": "GeH₃, which leaves", "length_ang": 2.396, "bond_order": 0.96, "charge": 0.19}, {"atoms": "Si2–O1", "group": "OH", "length_ang": 1.665, "bond_order": 0.76, "charge": -0.9, "hydrogen_bonds_accepted": 1, "angle_from_the_leaving_atom": 111}, {"atoms": "Si2–Ge3", "group": "GeH₃", "length_ang": 2.391, "bond_order": 0.96, "charge": 0.2, "angle_from_the_leaving_atom": 111}, {"atoms": "Si2–H12", "group": "H", "length_ang": 1.491, "bond_order": 0.9, "charge": -0.16, "angle_from_the_leaving_atom": 109}]}, {"point": "saddle 1", "what": "Between the two ends of its descents, Si2–F6 forms.", "unstable_mode_per_cm": "95i", "that_mode_mostly_changes": ["Si2–F6"], "free_energy_at_25_C_kJ_per_mol": {"ωB97M-V": 56.7, "PBE0-D3(BJ)": 58.7, "r²SCAN-D4": 52.5, "LC-ωPBE-D3(BJ)": 60.2, "ωB97M-V in C-PCM": 59.4}, "energy_without_thermal_terms_by_ωB97M-V_kJ_per_mol": -10.5, "centre": "Si2", "centre's_charge": 0.78, "centre's_neighbours": [{"atoms": "Si2–Ge4", "group": "GeH₃, which leaves", "length_ang": 2.387, "bond_order": 0.95, "charge": 0.2}, {"atoms": "Si2–O1", "group": "OH", "length_ang": 1.711, "bond_order": 0.68, "charge": -0.83, "hydrogen_bonds_accepted": 2, "angle_from_the_leaving_atom": 116}, {"atoms": "Si2–Ge3", "group": "GeH₃", "length_ang": 2.388, "bond_order": 0.95, "charge": 0.2, "angle_from_the_leaving_atom": 118}, {"atoms": "Si2–F6", "group": "F", "length_ang": 2.288, "bond_order": 0.14, "charge": -0.66, "hydrogen_bonds_accepted": 2, "angle_from_the_leaving_atom": 79}, {"atoms": "Si2–H12", "group": "H", "length_ang": 1.512, "bond_order": 0.86, "charge": -0.22, "angle_from_the_leaving_atom": 102}]}, {"point": "intermediate 1", "what": "an adduct", "molecules": "Ge₂SiH₈OF⁻ + HF + NH₄⁺ + 3 H₂O", "free_energy_at_25_C_kJ_per_mol": {"ωB97M-V": 35.1, "PBE0-D3(BJ)": 35.5, "r²SCAN-D4": 30.3, "LC-ωPBE-D3(BJ)": 43.1, "ωB97M-V in C-PCM": 41.3}, "energy_without_thermal_terms_by_ωB97M-V_kJ_per_mol": -24.3, "centre": "Si2", "centre's_charge": 1.02, "centre's_neighbours": [{"atoms": "Si2–Ge4", "group": "GeH₃, which leaves", "length_ang": 2.56, "bond_order": 0.72, "charge": -0.04}, {"atoms": "Si2–O1", "group": "OH", "length_ang": 1.698, "bond_order": 0.68, "charge": -0.87, "hydrogen_bonds_accepted": 1, "angle_from_the_leaving_atom": 95}, {"atoms": "Si2–Ge3", "group": "GeH₃", "length_ang": 2.405, "bond_order": 0.9, "charge": 0.12, "angle_from_the_leaving_atom": 90}, {"atoms": "Si2–F5", "group": "F", "length_ang": 1.788, "bond_order": 0.38, "charge": -0.65, "hydrogen_bonds_accepted": 1, "angle_from_the_leaving_atom": 176}, {"atoms": "Si2–H12", "group": "H", "length_ang": 1.492, "bond_order": 0.86, "charge": -0.2, "angle_from_the_leaving_atom": 88}], "imaginary_modes_counted_as_real_per_cm": ["32i"]}, {"point": "saddle 2", "what": "Between the two ends of its descents, Si2–Ge4 breaks.", "unstable_mode_per_cm": "74i", "that_mode_mostly_changes": ["Si2–Ge4"], "free_energy_at_25_C_kJ_per_mol": {"ωB97M-V": 55.6, "PBE0-D3(BJ)": 59.2, "r²SCAN-D4": 52.0, "LC-ωPBE-D3(BJ)": 74.0, "ωB97M-V in C-PCM": 67.4}, "energy_without_thermal_terms_by_ωB97M-V_kJ_per_mol": -5.2, "centre": "Si2", "centre's_charge": 1.23, "centre's_neighbours": [{"atoms": "Si2–Ge4", "group": "GeH₃, which leaves", "length_ang": 3.146, "bond_order": 0.25, "charge": -0.34}, {"atoms": "Si2–O1", "group": "OH", "length_ang": 1.658, "bond_order": 0.73, "charge": -0.88, "hydrogen_bonds_accepted": 1, "angle_from_the_leaving_atom": 89}, {"atoms": "Si2–Ge3", "group": "GeH₃", "length_ang": 2.381, "bond_order": 0.93, "charge": 0.15, "angle_from_the_leaving_atom": 81}, {"atoms": "Si2–F5", "group": "F", "length_ang": 1.667, "bond_order": 0.54, "charge": -0.62, "hydrogen_bonds_accepted": 0, "angle_from_the_leaving_atom": 171}, {"atoms": "Si2–H12", "group": "H", "length_ang": 1.478, "bond_order": 0.87, "charge": -0.18, "angle_from_the_leaving_atom": 71}], "other_imaginary_modes_counted_as_real_per_cm": ["46i"]}, {"point": "intermediate 2", "what": "an intermediate with the bond broken and a new group on the centre", "molecules": "GeSiH₅OF + GeH₃⁻ + HF + NH₄⁺ + 3 H₂O", "free_energy_at_25_C_kJ_per_mol": {"ωB97M-V": 41.2, "PBE0-D3(BJ)": 44.1, "r²SCAN-D4": 36.9, "LC-ωPBE-D3(BJ)": 62.2, "ωB97M-V in C-PCM": 44.0}, "energy_without_thermal_terms_by_ωB97M-V_kJ_per_mol": -10.8, "centre": "Si2", "centre's_charge": 1.29, "centre's_neighbours": [{"atoms": "Si2–Ge4", "group": "GeH₃, which leaves", "length_ang": 4.295, "bond_order": 0, "charge": -0.33}, {"atoms": "Si2–O1", "group": "OH", "length_ang": 1.645, "bond_order": 0.77, "charge": -0.88, "hydrogen_bonds_accepted": 2, "angle_from_the_leaving_atom": 40}, {"atoms": "Si2–Ge3", "group": "GeH₃", "length_ang": 2.384, "bond_order": 0.95, "charge": 0.18, "angle_from_the_leaving_atom": 146}, {"atoms": "Si2–F5", "group": "F", "length_ang": 1.634, "bond_order": 0.6, "charge": -0.59, "hydrogen_bonds_accepted": 0, "angle_from_the_leaving_atom": 96}, {"atoms": "Si2–H12", "group": "H", "length_ang": 1.481, "bond_order": 0.88, "charge": -0.18, "angle_from_the_leaving_atom": 77}], "imaginary_modes_counted_as_real_per_cm": ["56i"]}, {"point": "saddle 3", "what": "Between the two ends of its descents, H11 moves from O1 to Ge4, H19 moves from O9 to O1 and H27 moves from F6 to O9.", "unstable_mode_per_cm": "1112i", "that_mode_mostly_changes": ["O1–H11", "Ge4–H11"], "free_energy_at_25_C_kJ_per_mol": {"ωB97M-V": 46.4, "PBE0-D3(BJ)": 45.3, "r²SCAN-D4": 31.9, "LC-ωPBE-D3(BJ)": 60.8, "ωB97M-V in C-PCM": 42.6}, "energy_without_thermal_terms_by_ωB97M-V_kJ_per_mol": 3.3, "centre": "Si2", "centre's_charge": 1.3, "centre's_neighbours": [{"atoms": "Si2–Ge4", "group": "GeH₃, which leaves", "length_ang": 4.125, "bond_order": 0, "charge": -0.14}, {"atoms": "Si2–O1", "group": "OH", "length_ang": 1.624, "bond_order": 0.84, "charge": -0.93, "hydrogen_bonds_accepted": 2, "angle_from_the_leaving_atom": 41}, {"atoms": "Si2–Ge3", "group": "GeH₃", "length_ang": 2.393, "bond_order": 0.93, "charge": 0.15, "angle_from_the_leaving_atom": 73}, {"atoms": "Si2–F5", "group": "F", "length_ang": 1.641, "bond_order": 0.59, "charge": -0.6, "hydrogen_bonds_accepted": 0, "angle_from_the_leaving_atom": 110}, {"atoms": "Si2–H12", "group": "H", "length_ang": 1.483, "bond_order": 0.88, "charge": -0.19, "angle_from_the_leaving_atom": 141}], "other_changing_bonds": [{"atoms": "O1–H11", "length_ang": 1.22, "bond_order": 0.4}, {"atoms": "Ge4–H11", "length_ang": 1.88, "bond_order": 0.51}, {"atoms": "F6–H27", "length_ang": 1.074, "bond_order": 0.48}, {"atoms": "O9–H27", "length_ang": 1.296, "bond_order": 0.35}], "other_imaginary_modes_counted_as_real_per_cm": ["17i"]}, {"point": "the products' complex", "molecules": "GeSiH₅OF₂⁻ + GeH₄ + NH₄⁺ + 3 H₂O", "free_energy_at_25_C_kJ_per_mol": {"ωB97M-V": -90.7, "PBE0-D3(BJ)": -63.2, "r²SCAN-D4": -77.1, "LC-ωPBE-D3(BJ)": -77.4, "ωB97M-V in C-PCM": -86.1}, "energy_without_thermal_terms_by_ωB97M-V_kJ_per_mol": -146.5, "centre": "Si2", "centre's_charge": 1.34, "centre's_neighbours": [{"atoms": "Si2–Ge4", "group": "GeH₄, which leaves", "length_ang": 4.362, "bond_order": 0, "charge": 0.38}, {"atoms": "Si2–O1", "group": "OH", "length_ang": 1.692, "bond_order": 0.68, "charge": -0.87, "hydrogen_bonds_accepted": 1}, {"atoms": "Si2–Ge3", "group": "GeH₃", "length_ang": 2.401, "bond_order": 0.89, "charge": 0.11}, {"atoms": "Si2–F5", "group": "F", "length_ang": 1.818, "bond_order": 0.39, "charge": -0.61, "hydrogen_bonds_accepted": 2}, {"atoms": "Si2–F6", "group": "F", "length_ang": 1.735, "bond_order": 0.47, "charge": -0.67, "hydrogen_bonds_accepted": 0}, {"atoms": "Si2–H12", "group": "H", "length_ang": 1.483, "bond_order": 0.86, "charge": -0.22}]}], "barrier": {"at_25_C_kJ_per_mol": {"ωB97M-V": 56.7, "PBE0-D3(BJ)": 59.2, "r²SCAN-D4": 52.5, "LC-ωPBE-D3(BJ)": 74.0, "ωB97M-V in C-PCM": 67.4}, "range_over_the_methods_kJ_per_mol": 21.5, "that_range_as_percent_of_ωB97M-V's_barrier": 38, "by_ωB97M-V_it_runs": "from the separate reactants to saddle 1", "its_parts_by_ωB97M-V_kJ_per_mol": {"energy_in_a_vacuum": -25.2, "the_continuum": 14.7, "zero_point_energy": 11.1, "thermal_enthalpy": -2.4, "minus_T_times_entropy": 58.4}, "the_same_rise_by_the_structures'_B3LYP-D4_kJ_per_mol": 63.0}, "rates": [{"celsius": 25, "barrier_by_ωB97M-V_kJ_per_mol": 56.7, "log10_of_the_rate_per_second_with_1_mol_per_L_of_etchant_with_its_parts_together": {"ωB97M-V": 2.9, "PBE0-D3(BJ)": 2.4, "r²SCAN-D4": 3.6, "LC-ωPBE-D3(BJ)": -0.2, "ωB97M-V in C-PCM": 1.0}}, {"celsius": 80, "barrier_by_ωB97M-V_kJ_per_mol": 67.9, "log10_of_the_rate_per_second_with_1_mol_per_L_of_etchant_with_its_parts_together": {"ωB97M-V": 2.8, "PBE0-D3(BJ)": 2.5, "r²SCAN-D4": 3.4, "LC-ωPBE-D3(BJ)": 0.4, "ωB97M-V in C-PCM": 1.3}}], "net_reaction": {"about": "That bond's reaction with the neutral reagent, between separate molecules in the continuum with no explicit water, each at 1 mol/L but for water, which is pure. Against eight measured equilibria, ωB97M-V's net reactions are 28 kJ/mol (109%) too favourable for the four in which HF replaces a borate's OH, and 6 (47%) off on average for the rest. Against the NBS tables (Wagman et al., J. Phys. Chem. Ref. Data 11, Suppl. 2, 1982), ωB97M-V in SMD hydrates a lone HF 14 kJ/mol (43%) too weakly, and a water 4 kJ/mol (16%) too strongly, which by itself makes the side with HF too high.", "smiles": "F + O[SiH]([GeH3])[GeH3] >> O[SiH](F)[GeH3] + [GeH4]", "free_energy_at_25_C_kJ_per_mol": {"ωB97M-V": -129.8, "PBE0-D3(BJ)": -110.2, "r²SCAN-D4": -126.0, "LC-ωPBE-D3(BJ)": -119.5, "CCSD(T)": -124.3, "ωB97M-V in C-PCM": -130.0}, "energy_without_thermal_terms_by_ωB97M-V_kJ_per_mol": -122.3}, "starts_in_the_search": 9374, "series": ["Si(GeH₃)–GeH₃, with H or OH on the centre, in which what changes is the number of OH groups on the centre", "SiH(GeH₃)(OH)–GeH₃ with each etchant"], "structures_ang": {"the separate cluster": ["O -0.888 0.195 2.021", "Si 0.234 -0.151 0.826", "Ge 0.859 1.815 -0.393", "Ge -0.575 -1.838 -0.672", "H -1.759 0.521 1.744", "H 1.406 -0.667 1.578", "H 1.937 1.473 -1.443", "H 1.424 2.909 0.540", "H -0.359 2.405 -1.136", "H -1.830 -1.343 -1.421", "H -0.950 -3.135 0.079", "H 0.502 -2.183 -1.724"], "the reactants' complex": ["O 0.164 -1.223 1.165", "Si 1.383 -1.841 0.215", "Ge 3.130 -0.216 0.049", "Ge 0.546 -2.422 -1.954", "F -3.072 0.845 0.191", "F -2.645 1.710 2.296", "N -0.918 1.473 -1.348", "O -2.337 -1.682 0.433", "O 0.800 2.836 0.402", "O 0.076 1.214 2.454", "H -0.783 -1.427 0.905", "H 1.938 -3.069 0.853", "H 4.432 -0.885 -0.444", "H 2.763 0.899 -0.952", "H 3.416 0.446 1.414", "H 0.113 -1.162 -2.737", "H -0.681 -3.356 -1.861", "H 1.634 -3.136 -2.784", "H -2.856 1.325 1.344", "H -1.768 1.229 -0.784", "H -0.481 0.614 -1.700", "H -0.234 1.996 -0.744", "H -1.189 2.056 -2.146", "H -2.681 -0.765 0.284", "H -2.337 -2.106 -0.439", "H 1.725 2.651 0.176", "H 0.610 2.270 1.197", "H -0.885 1.400 2.490", "H 0.137 0.327 2.028"], "saddle 1": ["O 1.059 0.954 0.671", "Si -0.451 1.175 1.446", "Ge -1.216 -0.696 2.716", "Ge -2.063 2.484 0.268", "F 3.027 -0.728 -2.406", "F -1.042 -0.265 -0.231", "N 2.032 -1.679 0.099", "O 1.546 1.109 -2.030", "O -0.506 -2.787 -0.424", "O -0.928 0.349 -2.735", "H 1.768 1.452 1.109", "H 0.018 2.126 2.524", "H -1.356 -0.359 4.222", "H -2.583 -1.235 2.244", "H -0.203 -1.862 2.614", "H -1.527 2.897 -1.122", "H -3.390 1.728 0.042", "H -2.410 3.794 1.022", "H -1.508 1.110 -2.886", "H 1.723 -0.739 0.422", "H 2.629 -2.120 0.805", "H 1.177 -2.257 -0.071", "H 2.553 -1.558 -0.786", "H 2.380 0.086 -2.266", "H 1.375 1.117 -1.055", "H -0.807 -1.840 -0.329", "H -0.895 -3.253 0.332", "H 0.656 0.883 -2.422", "H -1.057 0.114 -1.771"], "intermediate 1": ["O 0.877 -0.375 1.198", "Si 0.437 -1.783 0.358", "Ge -1.512 -1.741 -1.051", "Ge 1.934 -1.315 -1.666", "F -0.557 -2.229 1.777", "F -1.666 2.703 0.618", "N 0.135 2.105 -1.359", "O -2.749 -0.911 2.580", "O -1.040 1.139 2.262", "O 2.519 1.593 0.116", "H 1.508 0.241 0.766", "H 1.205 -3.048 0.554", "H -1.304 -2.611 -2.317", "H -1.766 -0.305 -1.580", "H -2.851 -2.204 -0.415", "H 2.094 -2.606 -2.543", "H 3.431 -0.924 -1.391", "H 1.525 -0.247 -2.741", "H -0.290 0.588 1.890", "H 1.053 1.976 -0.885", "H 0.215 2.825 -2.084", "H -0.142 1.218 -1.795", "H -0.585 2.383 -0.654", "H -3.425 -0.963 1.886", "H -2.027 -1.505 2.272", "H -1.773 0.480 2.411", "H -1.389 1.966 1.393", "H 3.315 1.289 -0.351", "H 2.827 2.260 0.750"], "saddle 2": ["O 0.281 -1.088 1.472", "Si 0.495 -2.274 0.332", "Ge -0.606 -2.084 -1.771", "Ge 2.561 -0.418 -1.147", "F -0.430 -3.450 1.066", "F -0.441 2.424 1.986", "N -0.236 1.852 -0.709", "O 1.807 0.981 2.142", "O -1.772 0.454 1.957", "O -2.919 0.706 -0.426", "H 0.957 -0.364 1.611", "H 1.828 -2.912 0.368", "H 0.330 -2.605 -2.882", "H -1.002 -0.640 -2.123", "H -1.902 -2.939 -1.828", "H 2.769 0.902 -2.025", "H 3.329 -1.401 -2.138", "H 3.797 -0.155 -0.172", "H -1.068 -0.250 1.792", "H 0.453 1.083 -0.806", "H -0.030 2.583 -1.397", "H -1.190 1.478 -0.858", "H -0.196 2.234 0.260", "H 1.067 1.636 2.116", "H 2.432 1.268 1.459", "H -2.301 0.506 1.106", "H -1.192 1.398 2.016", "H -3.757 1.192 -0.479", "H -3.063 -0.117 -0.921"], "intermediate 2": ["O 0.794 -0.862 0.211", "Si 0.958 -2.472 0.507", "Ge -1.210 -3.366 0.939", "Ge 3.179 0.806 -1.158", "F 1.878 -2.655 1.845", "F -0.113 3.029 1.487", "N -0.094 2.678 -1.294", "O -2.950 0.140 0.968", "O -0.538 0.748 2.026", "O -1.355 0.131 -1.283", "H 1.593 -0.344 -0.209", "H 1.735 -3.124 -0.571", "H -1.855 -2.619 2.122", "H -1.123 -4.866 1.278", "H -2.094 -3.184 -0.308", "H 4.364 1.524 -0.374", "H 2.695 2.125 -1.931", "H 4.076 0.260 -2.355", "H 0.017 0.193 1.428", "H 0.884 2.528 -1.590", "H -0.516 3.421 -1.860", "H -0.624 1.786 -1.411", "H -0.105 2.943 -0.289", "H -3.176 -0.771 1.211", "H -2.536 0.068 0.075", "H -1.471 0.538 1.745", "H -0.302 2.021 1.739", "H -1.518 -0.360 -2.102", "H -0.593 -0.316 -0.849"], "saddle 3": ["O 0.150 -0.959 0.335", "Si 0.368 -2.551 0.571", "Ge 2.123 -3.463 -0.776", "Ge 2.433 0.654 -1.003", "F 0.800 -2.799 2.135", "F 0.014 2.830 1.783", "N -0.725 2.762 -0.900", "O -3.333 0.693 1.411", "O -0.777 0.655 2.294", "O -1.958 0.218 -0.913", "H 1.058 -0.326 -0.177", "H -0.921 -3.272 0.434", "H 3.495 -2.885 -0.376", "H 1.878 -3.150 -2.265", "H 2.180 -4.997 -0.611", "H 3.560 1.295 -0.102", "H 2.021 1.934 -1.839", "H 3.335 -0.066 -2.078", "H -0.392 0.038 1.613", "H 0.128 2.727 -1.472", "H -1.319 3.537 -1.215", "H -1.236 1.853 -0.993", "H -0.455 2.899 0.096", "H -3.883 -0.054 1.690", "H -3.019 0.462 0.504", "H -1.753 0.660 2.092", "H -0.335 1.846 2.031", "H -2.228 -0.227 -1.730", "H -1.209 -0.312 -0.539"], "the products' complex": ["O -0.840 1.146 0.511", "Si -2.101 0.158 -0.034", "Ge -2.218 -2.147 0.629", "Ge 0.526 -0.399 3.403", "F -0.994 -0.358 -1.380", "F -3.150 0.678 1.247", "N 1.875 0.756 -0.036", "O 1.287 -1.849 -1.124", "O -0.124 1.359 -3.292", "O 2.303 2.265 -2.405", "H 1.130 -2.510 -0.433", "H -3.008 0.715 -1.067", "H -0.821 -2.781 0.833", "H -2.904 -3.005 -0.467", "H -3.012 -2.402 1.933", "H 1.060 -0.933 4.746", "H -0.994 -0.613 3.337", "H 0.843 1.103 3.294", "H 1.205 -1.152 2.249", "H 0.889 0.960 0.245", "H 2.509 0.905 0.754", "H 1.908 -0.236 -0.341", "H 2.138 1.370 -0.838", "H -1.046 1.615 1.334", "H 0.409 -1.435 -1.264", "H -0.086 0.859 -4.122", "H -0.454 0.719 -2.623", "H 1.432 1.986 -2.786", "H 2.239 3.226 -2.304"]}, "run_times": ["search by a learned potential (OrbMol-v2) plus a model of solvation (29 atoms): 683 s on 32 vCPUs (AMD EPYC).", "convergence of saddles, with the descents to their ends, by B3LYP-D4 in C-PCM water, in PySCF, 3 runs (29 atoms): 720 to 1,241 s each on 8 vCPUs (AMD EPYC, Intel Xeon).", "relaxation of the lowest candidates by B3LYP-D4 in C-PCM water, in PySCF, 5 runs (29 atoms): 63 to 777 s each on 8 vCPUs (AMD EPYC, Intel Xeon).", "vibrations by B3LYP-D4 in C-PCM water, in PySCF, 7 runs (29 atoms): 535 to 915 s each on 32 vCPUs (AMD EPYC).", "search by a learned potential (OrbMol-v2) plus a model of solvation, 2 runs (12 to 17 atoms): 19 to 483 s each on 16 vCPUs (AMD EPYC).", "relaxation of the lowest candidates by B3LYP-D4 in C-PCM water, in PySCF, 5 runs (2 to 17 atoms): 12 to 150 s each on 4 vCPUs (AMD EPYC).", "vibrations by B3LYP-D4 in C-PCM water, in PySCF, 4 runs (2 to 12 atoms): 7 to 295 s each on 4 vCPUs (AMD EPYC).", "vibrations by B3LYP-D4 in C-PCM water, in PySCF (17 atoms): 161 s on 16 vCPUs (AMD EPYC).", "search by a learned potential (OrbMol-v2) plus a model of solvation, 3 runs (2 to 9 atoms): 11 to 191 s each on 4 vCPUs (AMD EPYC).", "def2-TZVPD single points in PySCF, in four functionals in SMD water, and in ωB97M-V also in C-PCM and a vacuum, 7 runs (29 atoms): 498 to 703 s each on 8 vCPUs (AMD EPYC, Intel Xeon).", "def2-TZVPD single points in PySCF, in four functionals in SMD water, and in ωB97M-V also in C-PCM and a vacuum, 5 runs (2 to 17 atoms): 11 to 171 s each on 4 vCPUs (AMD EPYC, Intel Xeon)."]}